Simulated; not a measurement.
{"property": "how strain changes a hop's barrier", "host": "4H-SiC", "formula": "SiC", "defect": "an interstitial Fe", "symbol": "Fe_i", "method": "Plane-wave PAW DFT, in a supercell of 160 sites with one k-point away from Γ, Gaussian smearing of 0.01 eV and no symmetry, at 0 K and without vibrations, dispersion or spin–orbit coupling. The starts are the lowest form and the highest saddle of the lowest path for long-range travel that a search with elastic bands had found in r²SCAN, without strain and with an older build. r²SCAN relaxed the atoms to 0.005 eV/Å without strain, and to 0.01 at each strain of the series. The saddle, to twice those forces, came from a minimum-mode search that tested its curvature and order once but not its ends, and was mostly followed by relaxations across that mode and our own Newton steps along it. HSE06 and PBEsol each moved the atoms again, without strain. Each method has its own lattice and elastic constants, and its cutoff's middle is 570 eV in r²SCAN, 390 eV in HSE06 and 390 eV in PBEsol. Each relaxed cell was searched for lower electronic states, with an open shell's net spin held. A strained one starts from the unstrained structure and magnetic order, so another form may come lower under strain. Dipoles come from the stress less the perfect supercell's, averaged over the defect's own symmetry. Charged formation energies have Kumagai and Oba's correction, with r²SCAN's static permittivity and its slope in the strain. Their dipoles take the band edge's own slope, in place of the program's estimated offset. A barrier is a plain difference of energies.", "known_error": "This kind missed its check against measurements. The main methods missed five measured migration volumes, all small, by 93% of their mean size on average. Only one was in a host with a gap, germanium, where r²SCAN has the right sign but over twice the size. No saddle's anisotropy was checked. A migration volume can depend on the supercell's size, mostly in oxides and Ge. In r²SCAN a larger supercell changed 13 of 77 migration volumes by over 10% and 0.5 Å³, with a median of 19% among those. Ten of them were among the 32 in oxides, and two among the five in Ge.", "definitions": "Strain and stress are positive in tension. The conventional cell's a lies along x and its b in the plane of x and y, and tensors are listed as xx, yy, zz, yz, xz and xy. The elastic dipole is minus the formation energy's slope in the strain, with the atoms' chemical potentials fixed. The relaxation volume is that energy's slope in the pressure, where 1 Å³ is 6.24 meV/GPa. It's the crystal's change of volume at a fixed number of sites. An atom's listed neighbours are only its nearest, and may leave out bonds that are over about a tenth longer. A charged defect's values depend on where its electrons go, and have the Fermi level tied to the valence band's top unless they name the conduction band. Where a strain splits either edge, dipoles and slopes take its mean. The barrier is the saddle's energy over the lowest form's, which needn't lie beside it, and leaves out the defect's formation. The migration dipole is the saddle's less the mean over the lowest form's orientations, and a positive migration volume means that pressure raises the barrier. Under biaxial strain the crystal is a film on the named plane with a free face, and under uniaxial stress a bar along the named direction with free sides, both by linear elasticity. Slopes are for the printed orientation under each equivalent plane or direction. The series takes at each sign the one that lowers the energy most, as if the defect could turn, and does so for the form and the saddle separately, so it gives the easiest copy of this hop, which needn't be enough for long-range travel. The barrier's slopes hold only while a strain splits the lowest form's orientations by less than kT.", "notes": ["By the search, a change of spin on the way could lower the barrier.", "Another form lay within 0.15 eV of the lowest, and could fall below it under strain.", "This charge needn't be the stable one at a given Fermi level.", "Without strain, one such path runs only within one plane, or any equivalent one, and the search found none as low that spreads further.", "All the methods share a supercell and k-point that needn't have the host's symmetry. Where an unpaired electron has nearly equal orbitals to choose from, that can pick one or turn the dipole.", "In r²SCAN the search for lower electronic states lowered the saddle by 0.45 eV, and the values are for that lower state."], "host_crystal": {"space_group": "P6_3mc", "a_b_c_Å": {"r²SCAN": [3.078, 3.078, 10.077], "HSE06": [3.073, 3.073, 10.056], "PBEsol": [3.078, 3.078, 10.075]}, "volume_per_atom_Å3": {"r²SCAN": 10.33, "HSE06": 10.28, "PBEsol": 10.33}, "bulk_modulus_GPa": {"r²SCAN": 227, "HSE06": 233, "PBEsol": 222}, "elastic_constants_in_r²SCAN_GPa": {"C11": 525, "C12": 108, "C13": 51, "C33": 573, "C44": 172, "C66": 208}, "band_gap_eV": {"r²SCAN": 2.61, "HSE06": 3.15, "PBEsol": 2.12}, "gap_under_pressure_meV_per_GPa": {"r²SCAN": 2.3, "HSE06": 2.4, "PBEsol": 1.1}}, "lowest_form": {"charge": 2, "net_spin_μB": 0, "structure_in_r²SCAN": {"point_group_within_0.1_Å": "3m", "in_words": "One Fe lies between the sites, with 3 Si at 2.11 Å, 6 C at 2.13 to 2.18 Å and 3 Si at 2.61 to 2.62 Å.", "nearest_atoms_Å": ["Fe 0.00 0.00 0.00", "Si -1.71 0.98 -0.75", "Si 1.70 0.98 -0.75", "Si 0.00 -1.97 -0.75", "C -1.53 0.88 1.19", "C 1.52 0.88 1.19", "C 0.00 -1.76 1.20", "C 0.00 1.75 -1.29", "C -1.52 -0.88 -1.29", "C 1.52 -0.88 -1.29", "Si 1.58 -0.91 1.87", "Si 0.00 1.83 1.87", "Si -1.58 -0.91 1.87"]}, "Bader_charges_and_volumes_in_r²SCAN": "Fe +0.42 e and 8.4 Å³; the perfect host's C -2.89 e and 16.5 Å³; the perfect host's Si +2.89 e and 4.2 Å³", "elastic_dipole_eV": {"r²SCAN": [12.3, 12.3, -1.1, 0.0, 0.0, 0.0], "HSE06": [11.8, 11.8, -1.8, 0.0, 0.0, 0.0], "PBEsol": [11.6, 11.6, -2.5, 0.0, 0.0, 0.0]}, "relaxation_volume_Å3": {"r²SCAN": 5.5, "HSE06": 5.0, "PBEsol": 4.9}, "relaxation_volume_with_the_Fermi_level_at_the_conduction_band_Å3": {"r²SCAN": 6.2, "HSE06": 5.7, "PBEsol": 5.3}}, "saddle": {"charge": 2, "net_spin_μB": 4, "structure_in_r²SCAN": {"point_group_within_0.04_Å": "1", "in_words": "One Fe lies between the sites, with 3 C at 1.82 to 1.99 Å, 3 Si at 2.03 to 2.28 Å and 1 Si at 2.62 Å. One Si has 3 C at 1.74 to 1.98 Å and 1 Fe at 2.03 Å, and lies 0.61 Å from a site of Si, which in the perfect crystal has 4 neighbours at a mean 1.89 Å. The host's other largest moves are Si by 0.33 Å. The largest moments, in μB, are 2.58 on Fe, 0.26 on C, 0.13 on C and 0.10 on C.", "nearest_atoms_Å": ["Si 0.26 0.40 0.89", "Fe -0.26 -0.40 -0.89", "C -0.06 0.15 2.59", "C -1.87 -0.88 -0.18", "C -0.06 1.92 -0.12", "C -0.07 0.13 -2.75", "C 1.53 -0.76 -0.10", "Si -1.87 -0.87 -2.23", "Si 1.59 -0.80 -2.15", "Si -0.07 1.93 -2.08"]}, "Bader_charges_and_volumes_in_r²SCAN": "Fe +0.31 e and 9.7 Å³; Si +2.71 e and 4.9 Å³", "elastic_dipole_eV": {"r²SCAN": [27.6, 16.8, 19.9, 3.3, 3.6, 3.7], "HSE06": [27.6, 16.4, 20.4, 3.1, 3.6, 3.8], "PBEsol": [25.8, 15.8, 17.8, 3.3, 3.3, 3.0]}, "relaxation_volume_Å3": {"r²SCAN": 15.1, "HSE06": 14.8, "PBEsol": 14.3}, "relaxation_volume_with_the_Fermi_level_at_the_conduction_band_Å3": {"r²SCAN": 15.8, "HSE06": 15.6, "PBEsol": 14.7}}, "hop": {"largest_moves_between_its_ends": "Fe by (0.0, 1.8, 0.0) Å", "barrier_eV": {"r²SCAN": 2.47, "HSE06": 2.48, "PBEsol": 2.7}, "migration_dipole_eV": {"r²SCAN": [15.2, 4.5, 21.0, 3.3, 3.6, 3.7], "HSE06": [15.8, 4.6, 22.2, 3.1, 3.6, 3.8], "PBEsol": [14.2, 4.2, 20.3, 3.3, 3.3, 3.0]}, "migration_volume_Å3": {"r²SCAN": 9.6, "HSE06": 9.8, "PBEsol": 9.4}, "slopes_of_the_barrier": {"meV_per_%_of_biaxial_strain": {"(0 0 1)": {"r²SCAN": -160, "HSE06": -160, "PBEsol": -141}}, "meV_per_%_of_strain_under_uniaxial_stress": {"[1 0 0]": {"r²SCAN": -129, "HSE06": -131, "PBEsol": -116}, "[1 1 0]": {"r²SCAN": -70, "HSE06": -69, "PBEsol": -56}, "[0 1 0]": {"r²SCAN": 6, "HSE06": 10, "PBEsol": 7}}}, "classical_rates_with_an_assumed_prefactor_of_1e13_per_s": {"at_400_°C": {"log10_of_hops_per_s": {"r²SCAN": -5.5, "HSE06": -5.5, "PBEsol": -7.2}, "factor_at_1_GPa_of_pressure": {"r²SCAN": 0.36, "HSE06": 0.35, "PBEsol": 0.37}, "range_of_the_methods_in_decades": 1.8}, "at_1000_°C": {"log10_of_hops_per_s": {"r²SCAN": 3.2, "HSE06": 3.2, "PBEsol": 2.3}, "factor_at_1_GPa_of_pressure": {"r²SCAN": 0.58, "HSE06": 0.57, "PBEsol": 0.59}, "range_of_the_methods_in_decades": 0.9}}}, "agreement_of_the_methods": "Each of the defect's volumes and slopes has 3 methods. Of the 9 that aren't close to zero, they agree on every sign, and their range is a median 11% of the largest size.", "series_in_r²SCAN": {"hydrostatic_pressure": {"volume_change_%": [-1.5, 0.0, 1.5], "pressure_GPa": [3.51, 0.0, -3.3], "lowest_form": {"mean_distance_from_Fe_to_its_3_nearest_Si_Å": [2.1, 2.107, 2.114]}, "saddle": {"mean_distance_from_Fe_to_its_3_nearest_C_Å": [1.91, 1.918, 1.926]}, "barrier_eV": [2.674, 2.468, 2.266]}, "biaxial_strain_on_(0 0 1)": {"strain_%": [-2.0, -1.0, 0.0, 1.0, 2.0], "stress_GPa": [-13.58, -6.51, 0.0, 5.98, 11.45], "volume_change_per_unit_strain": 1.82, "lowest_form": {"mean_distance_from_Fe_to_its_3_nearest_Si_Å": [2.081, 2.094, 2.107, 2.12, 2.134]}, "saddle": {"mean_distance_from_Fe_to_its_3_nearest_C_Å": [1.896, 1.907, 1.918, 1.929, 1.943]}, "barrier_eV": [2.762, 2.622, 2.468, 2.302, 2.122]}, "uniaxial_stress_along_[1 0 0]_unless_another_is_named": {"strain_%": [-1.0, 0.0, 1.0], "stress_GPa": [-5.12, 0.0, 4.86], "volume_change_per_unit_strain": 0.73, "lowest_form": {"mean_distance_from_Fe_to_its_3_nearest_Si_Å": [2.102, 2.107, 2.112]}, "saddle": {"direction": ["[0 1 0]", null, "[1 0 0]"], "mean_distance_from_Fe_to_its_3_nearest_C_Å": [1.917, 1.918, 1.927]}, "barrier_eV": [2.46, 2.468, 2.335]}}, "run_times": ["r²SCAN relaxation and search for lower states of the perfect supercell, in the DFT code (160 atoms): 89 s on 8 vCPUs (AMD EPYC).", "r²SCAN relaxation and search for lower states, in the DFT code (161 atoms): 230 s on 8 vCPUs (AMD EPYC).", "r²SCAN relaxations and searches for lower states under strain of the perfect supercell, in the DFT code, 4 runs (160 atoms): 114 to 222 s each on 8 vCPUs (AMD EPYC).", "r²SCAN relaxations and searches for lower states under strain, in the DFT code (161 atoms): 2,029 s on 8 vCPUs (Intel Xeon).", "r²SCAN saddle search and search for lower states, in the DFT code (161 atoms): 1,360 s on 8 vCPUs (AMD EPYC).", "r²SCAN saddle searches and searches for lower states under strain, in the DFT code (161 atoms): 3,811 s on 8 vCPUs (Intel Xeon).", "HSE06 relaxation and search for lower states of the perfect supercell, in the DFT code (160 atoms): 23 s on one H100.", "HSE06 relaxation and search for lower states, in the DFT code (161 atoms): 3,960 s on 8 vCPUs (Intel Xeon).", "HSE06 saddle search and search for lower states, in the DFT code (161 atoms): 1,784 s on 8 vCPUs (Intel Xeon).", "PBEsol relaxation and search for lower states of the perfect supercell, in the DFT code (160 atoms): 33 s on 8 vCPUs (AMD EPYC).", "PBEsol relaxation and search for lower states, in the DFT code (161 atoms): 92 s on 8 vCPUs (Intel Xeon).", "PBEsol saddle search and search for lower states, in the DFT code (161 atoms): 338 s on 8 vCPUs (Intel Xeon)."]}